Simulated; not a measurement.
{"formula": "FrZnBi", "space_group": "P-6m2", "property": "electric field gradients and quadrupole couplings", "method": {"name": "r²SCAN+rVV10", "program": "dft", "known_error": "In our tests on 74 crystals, 83 quadrupole couplings of various elements lay typically 10% from the measured ones, and within 25% four times in five, though small ones can be far off."}, "notes": ["The gradients are for atoms at rest. Vzz is the tensor's principal value of largest size. A coupling is the size of eQVzz/h, for the isotope's tabulated quadrupole moment Q (Stone, IAEA, INDC(NDS)-0833, 2021, and for Bi arXiv:2503.19488). The gradients are calculated with harder PAW data than usual, which can change the gradients at elements other than Bi by about a tenth.", "Spin–orbit coupling is left out, which can move the gradients at and beside Bi. In our tests it moved some heavy elements' by next to nothing, and Bi's in Bi₂Se₃ by over half.", "The remaining notes are on the crystal's structure and ground state.", "Nearly all the compounds of Fr from which the hull is built are copies of like elements' compounds, so a missing competing phase is likelier than usual.", "The ground state's two gaps alone don't show whether spin–orbit coupling has inverted the bands."], "caution": "Some of these results are doubtful; see the notes after them.", "structure": {"cell": {"a": 4.688, "c": 6.176}, "sites": [["Fr", "1a", 0, 0, 0], ["Zn", "1d", "1/3", "2/3", 0.5], ["Bi", "1f", "2/3", "1/3", 0.5]], "relaxed_in": "r²SCAN+rVV10", "starting_structure": "a guess, made by putting other elements into another crystal's structure, with its cell estimated from like compounds, by learned potentials and a fit to DFT's volumes"}, "values": {"sites": {"Fr": {"Vzz_1e21_V_per_m2": -23.0, "asymmetry": 0.0}, "Zn": {"Vzz_1e21_V_per_m2": 9.79, "asymmetry": 0.0, "isotope": "67Zn", "quadrupole_coupling_size_MHz": 28.9, "highest_NQR_line_MHz": 8.67}, "Bi": {"Vzz_1e21_V_per_m2": -36.6, "asymmetry": 0.0, "Vzz_axis": "along c", "isotope": "209Bi", "quadrupole_coupling_size_MHz": 373, "highest_NQR_line_MHz": 62.2}}}, "ground_state": {"method": "r²SCAN+rVV10", "program": "dft", "energy_above_hull_meV_per_atom": 0, "magnetic_order": "none"}, "notes_on_the_results": {"notes": ["By Löwdin's projections, Bi's p orbital along the axis of Vzz holds 1.67 electrons, and the two across it 1.42 each on average. These counts move charge from anions to cations, so they compare only between sites with like neighbours, and to about 0.03 electron. In our tests such counts followed large changes of a gradient, but not always those of about 10%.", "At Fr and Zn, a coarser mesh of k-points may change the gradient by up to a quarter, or by 0.04 × 10²¹ V/m² where it is small.", "The remaining notes are on the crystal's structure and ground state.", "The ground state's bands, in r²SCAN+rVV10, touch or overlap only slightly, and that functional can close a real gap."]}, "run_times": {"this_property": ["r²SCAN+rVV10 single point with electric field gradients (3 atoms, 10,368 k-points, 800 eV cutoff): 49 s on 16 vCPUs (Intel Xeon).", "r²SCAN+rVV10 single point with electric field gradients (3 atoms, 3,900 k-points, 800 eV cutoff): 84 s on 4 vCPUs (Intel Xeon).", "r²SCAN+rVV10 single point (3 atoms, 2,156 k-points): 53 s on 4 vCPUs (Intel Xeon).", "Together these used 22 vCPU-minutes."]}}